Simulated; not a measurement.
{"formula": "BaSrBiSbO6", "space_group": "F-43m", "property": "effective masses", "method": {"name": "r²SCAN without spin–orbit coupling or phonons, as the bare bands' conductivity masses, averaged over each edge's carriers at 300 K", "program": "The DFT code and BoltzTraP2 26.3.1", "known_error": "Without spin–orbit coupling, masses in compounds of Tl, Pb, Bi, Po or At can be far off, and in our tests on two lead chalcogenides were about four times the measured ones or more."}, "notes": ["The distance to the next band is the least at one k-point, among the states within 0.1 eV of the edge.", "Spin–orbit coupling on its heavy atoms can change the masses markedly.", "The remaining notes are on the crystal's structure and ground state.", "With spin–orbit coupling a gap in r²SCAN is usually too narrow, so it needn't be nearer the real one than the gap without."], "values": {"electron_mass_mₑ": 0.35, "electron_density_of_states_mass_mₑ": 0.86, "effective_density_of_conduction_states_at_300_K_per_cm3": 2e+19, "conduction_bottom_at": "L", "distance_to_the_next_conduction_band_eV": 2.42, "hole_mass_mₑ": 0.66, "hole_density_of_states_mass_mₑ": 2.5, "effective_density_of_valence_states_at_300_K_per_cm3": 1e+20, "valence_top_at": "X", "distance_to_the_next_valence_band_eV": 1.38}, "structure": {"cell": {"a": 8.525}, "sites": [["Ba", "4a", 0, 0, 0], ["Sr", "4b", 0.5, 0.5, 0.5], ["Bi", "4c", 0.25, 0.25, 0.25], ["Sb", "4d", 0.75, 0.75, 0.75], ["O", "24g", 0.5174, 0.25, 0.25]], "relaxed_in": "r²SCAN", "starting_structure": "a calculated one from the Materials Project"}, "ground_state": {"method": "r²SCAN", "program": "dft", "energy_above_hull_meV_per_atom": 61, "magnetic_order": "none"}, "notes_on_the_results": {"notes": ["The remaining notes are on the crystal's structure and ground state.", "Another structure of this formula, one from the Materials Project in space group P-1, lies 43 meV per atom below the crystal.", "Without spin–orbit coupling, a wide gap in r²SCAN of an oxide of Bi is typically within about 10% of the measured edge of absorption."]}, "run_times": {"this_property": ["r²SCAN single point with band energies, 2 runs (10 atoms, 4×4×4 k-mesh): 14 s (bands at 20 k-points) and 35 s (bands at 105 k-points) on 4 vCPUs (Intel Xeon).", "r²SCAN single point with band energies, 4 runs (10 atoms, 4×4×4 k-mesh): from 10 s (bands at 188 k-points) to 32 s (bands at 320 k-points) on 16 vCPUs (Intel Xeon), summing to 65 s.", "BoltzTraP2, band interpolation and Boltzmann transport (10 atoms, 2 bands, 523 irreducible k-points): 11 s on 4 vCPUs (AMD EPYC).", "Together these used 21 vCPU-minutes."]}}